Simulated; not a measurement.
{"formula": "CoNb2S4", "space_group": "Pnnm", "property": "relaxed structure and formation energy", "method": {"name": "r²SCAN", "program": "dft", "known_error": "On magnetic metals in our tests, it missed measured formation enthalpies by 0.08 eV per atom and volumes by 2% on average. Its competing phases and elements may have used any of our builds. Put on one zero, their energies agreed within 0.13 meV per atom in nine of ten, but about one magnetic run in fifty ended in another state."}, "notes": ["A learned potential took the relaxation's first steps, and DFT finished it. No distortion of lower symmetry was looked for, except any that an order of spins or orbitals brings, so the crystal may be unstable against one.", "The hull is built from a list of measured and predicted phases of these elements, in the same method. Most of those were relaxed by a learned potential and then loosely by DFT, which in a few left the potential's cell as it was.", "In our tests the cohesive energies of 22 transition metals missed by 0.4 eV per atom on average, and a compound carries its elements' errors in proportion.", "A label such as S1 counts that element's sites, in the structure's order.", "Our list of phases has no other structure of this formula, so none was compared.", "r²SCAN can give a metal moments that are too large, or that the real one lacks, and can choose the wrong order."], "caution": "Some of these results are doubtful; see the notes after them.", "structure": {"cell": {"a": 5.809, "b": 11.946, "c": 3.368}, "sites": [["Co", "2a", 0, 0, 0], ["Nb", "4g", 0.0052, 0.2517, 0], ["S", "4g", 0.3289, 0.6195, 0], ["S", "4g", 0.3283, 0.8804, 0]], "relaxed_in": "r²SCAN", "before_relaxation": {"source": "a guess, made by putting other elements into another crystal's structure, and relaxing or resizing it with learned potentials", "space_group": "Pnnm", "cell": {"a": 5.841, "b": 11.861, "c": 3.41}, "sites": [["Co", "2a", 0, 0, 0], ["Nb", "4g", 0.0129, 0.2514, 0], ["S", "4g", 0.3215, 0.6184, 0], ["S", "4g", 0.3217, 0.8811, 0]]}}, "values": {"formation_energy_eV_per_atom": -1.152, "energy_above_hull_meV_per_atom": 0, "cohesive_energy_eV_per_atom": 5.35, "band_gap_eV": 0.0, "states_at_fermi_level_per_eV_per_atom": 0.19, "unenhanced_sommerfeld_coefficient_mJ_per_K2_per_mol_of_atoms": 0.45, "density_g_per_cm3": 5.3, "volume_Å3_per_atom": 16.7, "magnetic_order": "antiferromagnetic", "kind_of_order_is_decided_in_this_method": true, "net_moment_μB_per_formula_unit": 0.0, "dimensions_of_bonding": 3, "is_polar": false, "nearest_neighbours_Å": {"Co–S": 2.38, "Nb–S": 2.48}, "neighbours": {"Co": "6 S (2 at 2.38 and 4 at 2.42 Å) and 2 Nb at 3.01 Å [CoS₆ octahedron]", "Nb": "6 S (3 at 2.48 and 3 at 2.50 Å), 1 Co at 3.01 Å and 6 Nb (4 at 3.36 and 2 at 3.37 Å) [NbS₆ trigonal prism]", "S1": "2 Co at 2.42 Å and 3 Nb (1 at 2.48 and 2 at 2.50 Å)", "S2": "1 Co at 2.38 Å and 3 Nb (2 at 2.48 and 1 at 2.50 Å)"}, "shortest_distances_of_other_pairs_Å": {"Co–Co": 3.37}, "lowest_mixture_of_other_formulas": [{"formula": "CoNb3S6", "space_group": "P6_322", "share_of_atoms": 0.952, "formation_energy_eV_per_atom": -1.203, "structure_is_from": "the Materials Project"}, {"formula": "Co", "share_of_atoms": 0.048}], "energy_above_that_mixture_meV_per_atom": -6}, "notes_on_the_results": {"notes": ["The states at the Fermi level are averaged over about 0.1 eV. Its bands overlap so little that this average may be what gives it most of them, so they and the Sommerfeld coefficient are only rough.", "Through its 6 S, Co shares faces with 2 Nb, edges with 2 Co, and corners with 12 Nb. Through its 6 S, Nb shares a face with 1 Co, edges with 6 Nb, and corners with 6 Co.", "The formation energy is relative to ferromagnetic fcc Co (lower in r²SCAN than its usual form), bcc Nb and orthorhombic S₈.", "The relaxed crystal is itself among the listed phases, one built by analogy with a form of CsNb₂S₄.", "It has no gap, as the valence and conduction bands overlap, by at least 0.17 eV.", "Its bands, in r²SCAN, touch or overlap only slightly, and that functional can close a real gap."]}, "run_times": {"relaxation_and_ground_state": ["The learned potential PET-OMat, first guess at the structure, which DFT may not use (14 atoms): 9 s on 4 vCPUs (AMD EPYC).", "r²SCAN single point, 2 runs (14 atoms): 16 s (216 k-points, light settings) and 20 s (40 k-points, spin-polarised) on 4 vCPUs (AMD EPYC).", "r²SCAN single point, 15 runs (spin-polarised): from 10 s (14 atoms, 192 k-points, light settings) to 76 s (56 atoms, 72 k-points, light settings) on 16 vCPUs (AMD EPYC), summing to 7.0 min.", "r²SCAN relaxation, 3 runs (spin-polarised): from 31 s (14 atoms, 180 k-points, 8 steps) to 69 s (28 atoms, 108 k-points, 6 steps) on 16 vCPUs (AMD EPYC), summing to 2.4 min.", "r²SCAN single point with band energies, 3 runs (28 atoms, 180 k-points, spin-polarised): from 42 s (bands at 17 k-points) to 2.0 min (bands at 110 k-points) on 16 vCPUs (AMD EPYC), summing to 3.6 min.", "Together these used 3.5 vCPU-hours."]}}